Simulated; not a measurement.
{"formula": "La2Al3Si4", "space_group": "Cmce", "property": "optical response and colour of a metal", "method": {"name": "r²SCAN", "program": "dft", "known_error": "In our tests on 21 metals, its reflectance near 633 nm missed the measured one by 4 percentage points in the median, but by 19 to 28 in copper, TiN and AuAl₂, and in an earlier test by 38 in VN."}, "notes": ["The spectrum is that of independent particles, without local fields or spin–orbit coupling. The free electrons' damping isn't calculated, but taken as 0.1 eV. The transitions between bands are smeared by 0.1 eV, and their lifetimes, which would smooth peaks and dips, are left out.", "A reflectance is a flat surface's at normal incidence, and the colour is that of its mirror reflection in daylight. They and ε are means over polarisations. The film is free-standing and has that mean ε, and the sunlight is AM1.5G. The sphere is far smaller than the wavelength, and a value for a range is a mean over photon energy.", "r²SCAN misplaces the f levels of La, so the transitions from or to them are unreliable.", "The lowest plasmon is taken as the first energy at which ε₁ rises through zero with an ε₂ under 2, or under 5 if that zero is sharp. The strongest peak of energy loss can lie far higher. Over 8 eV ε₁ often grazes zero, so the plasmon can be many eV wide, and another zero could have counted. Its energy hasn't been tested against measurement."], "structure": {"cell": {"a": 6.027, "b": 15.046, "c": 7.869}, "sites": [["La", "8f", 0, 0.1127, 0.4152], ["Al", "4a", 0, 0, 0], ["Al", "8e", 0.25, 0.2831, 0.25], ["Si", "8e", 0.25, 0.4486, 0.25], ["Si", "8f", 0, 0.1882, 0.0496]], "relaxed_in": "r²SCAN", "starting_structure": "a calculated one from the Open Quantum Materials Database"}, "values": {"unscreened_plasma_energy_of_free_electrons_eV": 3.2, "least_unscreened_plasma_energy_over_polarisations_eV": 1.97, "polarisation_of_plasmon_and_onset": "along a", "lowest_plasmon_eV": 14.67, "interband_onset_eV": null, "reflectance_percent": {"450 nm": 62, "550 nm": 61, "633 nm": 63, "650 nm": 63}, "permittivity_at_633_nm": {"ε1": -0.72, "ε2": 35}, "interband_ε2": {"0.5 eV": 47, "0.75 eV": 44, "1 eV": 44, "1.25 eV": 44, "1.5 eV": 40, "2 eV": 34, "3 eV": 22, "5 eV": 8.1}, "plasmonic_quality_−ε1/ε2_at_633_nm": 0.02, "colour_CIELAB": {"L*": 82, "a*": 1, "b*": 0, "C*": 1}, "sunlight_absorbed_by_an_opaque_piece_percent": 37, "daylight_through_a_10_nm_film_percent": 14, "width_of_hyperbolic_range_eV": 0.0, "absorption_of_a_small_sphere_in_water_um2_per_um3": {"400 to 700 nm": 9.6, "700 to 1350 nm": 3.1}, "mean_interband_ε2_from_800_to_2500_nm": 43}, "ground_state": {"method": "r²SCAN", "program": "dft", "energy_above_hull_meV_per_atom": 78, "magnetic_order": "none"}, "notes_on_the_results": {"notes": ["The free electrons' plasma energy is 3.20 eV (4.5 along a, 2.0 along b and 2.5 along c). The plasmon is given for light polarised along a, where the crystal conducts best. That polarisation's ε₁ first rises through zero at 2.46 eV, but with an ε₂ of 23 that is too damped to count as a plasmon. The lowest zero that is sharp, or has little loss, is the plasmon at 14.67 eV.", "For light polarised along a, the ε₂ of the transitions between bands is already over 1 at 0.3 eV, the lowest energy that is looked at, so no onset is given. A clear window, in which it stays under 1 just above the plasmon, is looked for only where the plasmon lies under 5 eV.", "At 633 nm, by axis, ε is −0.97 + 27i along a, 3.8 + 42i along b and −4.9 + 37i along c. Depending on the polarisation, it reflects 59% along a, 64% along b and 65% along c, a contrast of 7 points by the unrounded values.", "The absorption of a small sphere of it in water has no strong, clear peak between 0.5 and 5 eV, but rises to 58 μm² per μm³ by 5 eV. The sphere's plasmon needs ε₁ near −3.5 and a small ε₂.", "From 0.3 eV, the lowest energy that is looked at, to 2.03 eV, ε₁ is negative for one polarisation and positive for another, and that is the widest of several such stretches. But to count as hyperbolic it has to be larger in size than ε₂ in both, and no such range is 0.05 eV wide. Within that stretch it comes nearest at 0.48 eV, where ε is −79 + 93i along a, 29 + 33i along b and 24 + 47i along c."]}, "run_times": {"this_property": ["r²SCAN single point with independent-particle optics (18 atoms, 160 k-points, 80-point k-mesh for the optics, 200 bands, k·p interpolation between the k-points): 37 s on 16 vCPUs (AMD EPYC)."]}}